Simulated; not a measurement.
{"formula": "ScRuZn2", "space_group": "I4/mmm", "property": "Bader charges", "method": {"name": "r²SCAN, with Bader's analysis of the density", "program": "our DFT code", "known_error": "In our tests on over 100 crystals, our DFT code's and VASP's mean charges of an element differed by 0.01 e in the median, and by about 0.3 e at most, in perchlorates, where our DFT code's match a calculation with all the electrons."}, "notes": ["A Bader charge is not an oxidation state: in a salt it's usually smaller, and in an alloy it also counts how the atoms share the space.", "Our own script averages the atoms' charges, and gives any maximum of the density on a bond between two like atoms of a non-metal or metalloid to those atoms.", "Electrons between the atoms, as in an electride, count as an atom's unless the density has a maximum there."], "structure": {"cell": {"a": 3.81, "c": 8.241}, "sites": [["Sc", "2a", 0, 0, 0], ["Ru", "2b", 0, 0, 0.5], ["Zn", "4d", 0, 0.5, 0.25]], "relaxed_in": "r²SCAN", "starting_structure": "a calculated one from the Alexandria database"}, "values": {"mean_charges_e": {"Sc": 1.51, "Ru": -1.06, "Zn": -0.23}, "mean_basin_volumes_Å3": {"Sc": 10.0, "Ru": 20.3, "Zn": 14.8}}, "ground_state": {"method": "r²SCAN", "program": "our DFT code", "energy_above_hull_meV_per_atom": 0, "magnetic_order": "none"}, "run_times": {"this_property": ["Our DFT code, r²SCAN single point with Bader charges (4 atoms, 3,888 k-points): 38 s on 4 vCPUs (AMD EPYC)."]}}